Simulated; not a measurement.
{"formula": "SrZrTeO6", "space_group": "P312", "property": "refractive index and optical absorption", "method": {"name": "r²SCAN by independent particles, moved to HSE06's gap, without excitons, local fields, phonons or spin–orbit coupling", "program": "dft", "known_error": "In our tests on 54 crystals with direct gaps over 1.2 eV, it missed the refractive index measured below the gap by 3% on average, while Abbe numbers were about a quarter too high, and absorption near the edge was often only half the measured."}, "notes": ["If p, d or f levels of Te form a band edge, spin–orbit coupling mixes them, which can brighten a weak or forbidden transition, though not one that parity forbids, and can shrink the spread between polarisations.", "The remaining notes are on the crystal's structure and ground state.", "The gap in r²SCAN is typically 20 to 30% too narrow, by our tests."], "values": {"refractive_index_at_long_wavelengths": 1.83, "electronic_permittivity": 3.35, "refractive_index_at_589_nm": 1.86, "refractive_index_at_589_nm_by_polarisation": {"across c": 1.89, "along c": 1.78}, "birefringence_at_long_wavelengths": 0.099, "birefringence_at_589_nm": 0.108, "abbe_number": 42, "onset_of_direct_absorption_at_1_per_μm_eV": 5.14, "onset_above_band_gap_eV": 0.6, "onset_of_direct_absorption_at_10_per_μm_eV": 5.69, "direct_absorption_at_589_nm_per_μm": 0, "efficiency_of_an_ideal_solar_cell_0.5_μm_thick_by_direct_absorption_percent": 0.0}, "structure": {"cell": {"a": 5.414, "c": 5.272}, "sites": [["Sr", "1a", 0, 0, 0], ["Zr", "1d", "1/3", "2/3", 0.5], ["Te", "1f", "2/3", "1/3", 0.5], ["O", "6l", 0.3885, 0.0238, 0.7062]], "relaxed_in": "r²SCAN", "starting_structure": "a calculated one, made by putting other elements into a structure from the Materials Project or the Crystallography Open Database and relaxing it with the learned potential PET-OMat"}, "ground_state": {"method": "r²SCAN", "program": "dft", "energy_above_hull_meV_per_atom": 25, "magnetic_order": "none"}, "notes_on_the_results": {"notes": ["Every transition is moved up by 1.12 eV, which makes the least direct gap 4.62 eV, as in HSE06. The band gap in HSE06 is 4.54 eV, and without phonons nothing is absorbed between the two.", "The transition across r²SCAN's least direct gap, at Γ, is weak: its Kane energy 2|p|²/m is 0.03 eV, as a mean over polarisations (0.00 across c and 0.10 along c). The first transition at that point whose mean Kane energy is 1 eV or more lies 0.97 eV higher.", "Direct absorption that is under 1 per μm, but can still matter in a thick piece, begins at the least direct gap of 4.62 eV.", "Some polarisation reaches 1 per μm at 5.06 eV, and at 5.24 eV all of them do, a spread of 0.18 eV. By axis, it is first reached at 5.24 eV across c and 5.06 eV along c.", "Up to 12 eV, the mean ε₂, smoothed by 0.1 eV, has peaks of 2.5 at 6.1 eV, 2.5 at 8.3 eV and 7.0 at 10.2 eV.", "The onsets share the error of HSE06's gap. In our tests on crystals other than halides to which it gave 4 to 6 eV, HSE06 missed 14 measured band gaps by 0.4 eV on average, nearly always too narrow, and 28 edges of absorption by as much, either way."]}, "run_times": {"this_property": ["HSE06 single point with band energies (9 atoms, 4×4×4 k-mesh, bands at 1 k-point): 11 s on 16 vCPUs (AMD EPYC).", "r²SCAN single point with independent-particle optics (9 atoms, 150 k-points, 76 bands, k·p interpolation between the k-points): 32 s on 4 vCPUs (AMD EPYC).", "r²SCAN single point with independent-particle optics (9 atoms, 150 k-points, 1 k-point for the optics, 27 empty bands): 15 s on 4 vCPUs (AMD EPYC).", "Together these used 6.1 vCPU-minutes."]}}